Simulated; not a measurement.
{"formula": "LaRhCu2", "space_group": "Pmmn", "property": "plasma frequency and Fermi velocity", "method": {"name": "r²SCAN", "program": "The DFT code and BoltzTraP2 26.3.1", "known_error": "In our tests on 28 metals, its plasma frequencies missed the measured ones by 13% in the median and were mostly too high, most of all in the magnets Fe and FeSn, at 1.7 and 2.6 times the measured."}, "notes": ["BoltzTraP2 interpolated the bands from 624 irreducible k-points. The sums over the Fermi surface are at 300 K, without spin–orbit coupling. The plasma frequency is Drude's, unscreened. All electrons are taken to have one mean free path λ, which isn't calculated. Correlations that make electrons heavier are left out."], "values": {"plasma_frequency_eV": 4.06, "rms_fermi_velocity_1e5_m_per_s": 5.1, "resistivity_times_mean_free_path_1e-16_ohm_m2": 16.1, "lowest_plasma_frequency_eV": 3.99, "highest_plasma_frequency_eV": 4.11, "resistivity_times_mean_free_path_along_best_axis_1e-16_ohm_m2": 15.8, "resistivity_times_mean_free_path_along_worst_axis_1e-16_ohm_m2": 16.5}, "structure": {"origin_choice": 2, "cell": {"a": 4.391, "b": 5.353, "c": 6.062}, "sites": [["La", "2a", 0.25, 0.25, 0.1159], ["Rh", "2b", 0.25, 0.75, 0.2532], ["Cu", "4e", 0.25, 0.0208, 0.6054]], "relaxed_in": "r²SCAN", "starting_structure": "a calculated one from the Alexandria database"}, "ground_state": {"method": "r²SCAN", "program": "dft", "energy_above_hull_meV_per_atom": 99, "magnetic_order": "none"}, "notes_on_the_results": {"notes": ["The plasma frequency is 4.11 eV along b, 4.07 along a and 3.99 along c, with a root mean square of 4.06. On their own k-mesh, these sums have 0.43 states per eV and atom at the Fermi level.", "The resistivity times λ is 15.8 × 10⁻¹⁶ Ω m² along c, 16.0 along b and 16.5 along a, with a harmonic mean of 16.1."]}, "run_times": {"this_property": ["r²SCAN single point with band energies (8 atoms, 336 k-points, bands at 105 k-points): 21 s on 4 vCPUs (AMD EPYC).", "r²SCAN single point with band energies, 4 runs (8 atoms, 336 k-points): from 11 s (bands at 240 k-points) to 17 s (bands at 320 k-points) on 16 vCPUs (AMD EPYC), summing to 58 s.", "BoltzTraP2, band interpolation and Boltzmann transport, 3 runs (8 atoms, 4 bands): from 4 s (105 irreducible k-points) to 5 s (624 irreducible k-points) on 4 vCPUs (AMD EPYC), summing to 13 s.", "Together these used 18 vCPU-minutes."]}}